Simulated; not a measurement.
{"formula": "BaS2O7", "space_group": "P-1", "property": "point defect", "of": {"defect": "C on O's site", "site": ["O", "2i", 0.1736, 0.5161, 0.8345]}, "method": {"name": "r²SCAN supercell at one k-point, searched from several starting structures in PBEsol, corrected for its size, and set against HSE06's band edges", "program": "VASP 6.6.1, with our DFT code for the band edges and the permittivity, and pydefect 0.10.1 for the correction", "known_error": "Twenty-four acceptors' levels were 0.26 eV from measured ones on average, and mostly too deep; formation energies were 0.5 eV off for Schottky and Frenkel pairs, nearly all in halides, and a like calculation of neutral oxygen vacancies was 0.8 eV off."}, "notes": ["Only the nearest neighbours are listed, so longer bonds may be left out.", "The remaining notes are on the crystal's structure and ground state.", "The gap in r²SCAN is typically 20 to 30% too narrow, by our tests."], "caution": "Some of these results are doubtful; see the notes after them.", "structure": {"cell": {"a": 5.202, "b": 8.038, "c": 10.257, "alpha": 99.65, "beta": 103.44, "gamma": 108.95}, "sites": [["Ba", "1a", 0, 0, 0], ["Ba", "1h", 0.5, 0.5, 0.5], ["S", "2i", -0.007, 0.6942, 0.2783], ["S", "2i", 0.1703, 0.6917, 0.7803], ["O", "2i", 0.0018, 0.8039, 0.18], ["O", "2i", 0.195, 0.2939, 0.6408], ["O", "2i", -0.1075, 0.7036, 0.7744], ["O", "2i", 0.1736, 0.5161, 0.8345], ["O", "2i", 0.2658, 0.6976, 0.3536], ["O", "2i", 0.2116, 0.6646, 0.6448], ["O", "2i", 0.3993, 0.8399, 0.8903]], "relaxed_in": "r²SCAN", "starting_structure": "a guess, made by putting other elements into another crystal's structure, and relaxing or resizing it with learned potentials"}, "values": {"stable_charges": null, "transition_levels": null, "formation_energy_with_fermi_level_at_valence_band_top_eV": null, "formation_energy_with_fermi_level_in_mid_gap_eV": null}, "ground_state": {"method": "r²SCAN", "program": "our DFT code", "energy_above_hull_meV_per_atom": 14, "magnetic_order": "none"}, "notes_on_the_results": {"notes": ["Charges from +2 to −2 were calculated, in a supercell of 60 atoms whose images lie 10.8 Å apart. There, at one mean-value k-point, away from Γ, VASP relaxed 16 defect structures with PBEsol, and then, with r²SCAN, the best at each charge that the defect held. A relaxation stops, often at its first step in the second functional, once it is predicted to gain under 4 meV more in the first or 8 meV in the second, and that gain is counted. One that runs out of steps may have up to 50 meV left. The size correction (after Kumagai and Oba) uses a static permittivity of 4.4 to 7.7 by axis. Of three sites it is on the one that is lowest at a charge of −2, by 1.47 and 1.66 eV in PBEsol. Its other charges were started only there, and on another site its levels may differ. Of the seven sites that O has, only three were calculated.", "The band edges are HSE06's, by our DFT code, 7.0 eV apart. Aligned by the mean electrostatic potential, HSE06's valence-band top lies 0.87 eV below r²SCAN's, and its conduction-band bottom 0.26 eV above r²SCAN's, whose gap is 5.89 eV with the supercell's settings. Unless it is said below, a deep level stays put while those edges move, so its depth changes by that edge's shift.", "The defect's levels aren't settled, since at a charge of +2 the whole cell rearranged. Started from the same rearrangement, the perfect supercell gains nothing that matters in PBEsol, so the rearrangement is the defect's own, and reaches too far for this cell.", "The study goes on without counting those runs of the defect, so none of the numbers below is settled. That leaves no calculated state at a charge of +2, though one there may be stable. It may lie far lower, so any formation energy below may be far too high, and any charge beyond those that were calculated is a guess. As the Fermi level rises through the gap, the defect's charge goes from +1 to 0, then −1, then −2. (+1/0) lies 2.12 eV above the valence-band top and 4.90 eV below the conduction-band bottom. (0/−1) lies 2.99 eV above the valence-band top and 4.04 eV below the conduction-band bottom. (−1/−2) lies 4.91 eV above the valence-band top and 2.11 eV below the conduction-band bottom.", "At a charge of −2, it has 2 S at 1.63 to 1.70 Å, where O had 2 S at 1.61 to 1.70 Å, and lies 0.9 Å off the site, and one O atom has moved 1.2 Å away from the defect's site. At a charge of −1, with one unpaired electron and 65% of the atoms' spin on one C, it has 2 S at 1.71 to 1.75 Å, where O had 2 S at 1.61 to 1.70 Å, and lies 0.8 Å off the site, and 2 O atoms have moved 0.8 to 1.0 Å off their sites. At a charge of 0, it has 2 S at 1.70 to 1.77 Å and 1 O at 1.75 Å, where O had 2 S at 1.61 to 1.70 Å, and lies 0.5 Å off the site. At a charge of +1, with one unpaired electron and 60% of the atoms' spin on one C, it has 1 O at 1.43 Å and 2 S at 1.70 to 1.78 Å, where O had 2 S at 1.61 to 1.70 Å, and lies 0.4 Å off the site, and 2 O atoms have moved 0.8 to 0.9 Å off their sites.", "Formation energy, not settled: 5.02 eV with the Fermi level in mid-gap (3.42 eV at the valence-band top and −0.60 eV at the conduction-band bottom), under the conditions of growth that favour the defect most, with chemical potentials, counted from the elements at 0 K, of −0.92 eV for C and −1.59 eV for O, in equilibrium with elemental S, solid BaS₄O₁₃ from the Materials Project, solid BaSO₄ from the Materials Project and solid CO₂ from the Materials Project. Where the energy is below zero, the defect would form until it had moved the Fermi level. These energies put the crystal 14 meV per atom above its competing phases of other formulas, which is within the functional's error, so it is taken as level with them, which narrows the chemical potentials' range or fixes them.", "At a charge of 0 the defect can capture an electron from the conduction-band bottom, which frees 4.04 eV. Its luminescence isn't settled, since its levels aren't, so these numbers are only for information. The atoms then move, by 12.3 amu^½ Å in mass-weighted distance, and give 4.22 eV to phonons, which is more than that, so it gives off no light. Of that relaxation, 0.51 eV is the correction for the cell's size, mostly for the ions' polarisation beyond it. The motion and its forces are only those within the cell. By the forces that set off that motion, the phonons' mean energy is 61 meV, and so the Huang–Rhys factor is 69. The two states' parabolas cross 0.00 eV up, which is the classical barrier to capture without light. Any error in HSE06's gap passes into these energies.", "At a charge of +2 at least one starting structure didn't settle, or rearranged the whole cell, and is left out.", "These further numbers aren't settled. A state at a charge of +2 isn't counted, since the whole cell rearranged. If it is counted, then by r²SCAN's own states, at +2, +1, 0, −1 and −2, (+2/0) lies 2.61 eV above the valence-band top.", "The remaining notes are on the crystal's structure and ground state.", "The crystal's relaxation moved far from the starting structure."]}, "run_times": {"this_property": ["Our DFT code, r²SCAN single point (20 atoms, 30 k-points): 9 s on 4 vCPUs (AMD EPYC).", "Our DFT code, HSE06 single point with band energies (20 atoms, 18 k-points, bands at 3 k-points): 2.8 min on 16 vCPUs (Intel Xeon).", "Our DFT code, r²SCAN single point with band energies (20 atoms, 64 k-points, bands at 4 k-points): 19 s on 16 vCPUs (Intel Xeon).", "Our DFT code, r²SCAN DFPT Γ-point phonons, permittivity and Born charges with their ground state (20 atoms, 30 k-points, further k-points of its own for the field's response): 65 s on 16 vCPUs (AMD EPYC).", "pydefect, finite-size charge corrections, 19 runs: 2 to 4 s each on 4 vCPUs (AMD EPYC), summing to 48 s.", "Its runs, timed or not, include those on the perfect crystal, and any on an element, but not those behind its hull of competing phases."]}}